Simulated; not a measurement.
{"material": "amorphous SiO₂/largely crystalline HfO₂ with an oxide layer of 50% Y and 50% Zr", "family": "dipole layers between amorphous silica and largely crystalline hafnia", "design": {"dopant": "Y", "codopant": "Zr", "share": 50}, "added_cations_1e14_per_cm2": {"Y": 3.63, "Zr": 3.63}, "method": "Learned potentials made this structure. NEP89 quenched the two films, and PET-MAD relaxed them, and then, with every mass set to 25 u, melted the middle of the stack at 5000 K, held it at 3200 K for 4.5 ps, cooled it to 1400 K in 9 ps and then to 100 K, and relaxed it. r²SCAN at 500 eV (PAW, Γ point, dipole correction) then relaxed it for up to 12 steps, towards 0.12 eV/Å. Atoms tagged 0 stayed where the potentials put them, and those tagged 2 moved as one body. The undoped stacks' and crystalline oxides' values were calculated beforehand in the DFT code, with the same PAW files. A threshold shift is the vacuum step of a blank, which is the same stack with a layer of HfO₂, less this stack's.", "check_against_measurements": "This method missed its check: for six elements, differences between mean shifts were 0.32 V off, where 0.25 was allowed and predicting no change gives 0.44. That supports a large change's direction, and not its size. The other quantities are unchecked. Measured with Y alone, in other stacks: −0.14 V for 0.1 nm of its oxide, and −0.22 V for 0.7 nm (Zheng et al., IEEE Transactions on Electron Devices, 2022). No measured shift was compared for Zr.", "limits": "There is no silicon channel, gate metal or fixed charge, and the layer was put at the interface by hand. The potentials have no explicit long-range electrostatics. PET-MAD's energies favour large dipoles more than r²SCAN's do, so it probably exaggerates differences between layers. The slab's free faces can set its gap. The melt's height is fixed by an assumed volume for each oxide, which the added thickness mostly repeats.", "note": "This is one small glass. Its step scatters from glass to glass by 0.6 to 1.2 V, depending on the layer, so only the mean of many is a prediction. A state's shares are as the DFT code divides it among the atoms, and another division would give other shares.", "zero_of_the_shifts": "The blank only adds HfO₂ to HfO₂, which should shift nothing, yet its vacuum step lies 0.26 ± 0.05 V from that of the stack with no layer, for an unknown cause. So the zero of these shifts is unsure by about that much, and those from the blank were mostly more negative than the measured ones.", "threshold_shift_of_all_cells_V": {"mean": -0.286, "standard_error": 0.068, "cells": 128, "mean_from_the_stack_with_no_layer": -0.021}, "r2SCAN": {"vacuum_step_hafnia_less_silica_eV": -0.561, "slab_gap_eV": 4.297, "highest_filled_state_shares": {"Si": 0.0, "O": 0.96, "Hf": 0.04, "Y": 0.0, "Zr": 0.0}, "lowest_empty_state_shares": {"Si": 0.0, "O": 0.42, "Hf": 0.56, "Y": 0.01, "Zr": 0.01}, "threshold_shift_V": -0.687, "largest_force_left_eV_per_angstrom": 0.105, "dopants": {"Y": {"effective_coordination_number": 5.52, "oxygen_bond_angstrom": 2.266, "share_of_its_oxygens_on_Si": 0.43, "share_of_its_oxygens_on_Hf": 0.62}, "Zr": {"effective_coordination_number": 4.34, "oxygen_bond_angstrom": 2.039, "share_of_its_oxygens_on_Si": 0.39, "share_of_its_oxygens_on_Hf": 0.44}}, "Si_O_Si_bridges": 42, "oxygens_on_one_Si": 12, "O_O_bonds": 0}, "structure_from_the_learned_potentials": {"cell_angstrom": [10.5, 10.5, 29.0], "elements": "Si O O O O O O Si O Si O O Si O Si Si O O O O O O O Si O Si Si Si O Si O O Si O Si O O O Si Si O O O O O O Si Si O O O O O O Si Si O O O O O Si Si O O O O Si O Si O Si Hf O O Hf O O Hf Hf Hf O O Hf O O Hf O O O O O O Hf Hf O O Hf O O O O O O O O Hf O O Hf O O Hf Hf O O Hf O O O O O O Hf O Hf O O O Hf O O O Hf Hf Hf Hf O O O O O Hf Hf O O Y O O Y O Y O O O O Zr Zr O O Zr O O O Zr Y", "tags": "1110101010101110100110010101011000111110100101100001110011010011010000012111122211122211212122121112111211122212212212112221211112122121212122221111111111111111111111", "positions_angstrom": [[8.862, 4.557, 15.172], [1.895, 10.489, 10.755], [4.984, 3.764, 11.821], [4.388, 4.452, 6.059], [2.417, 4.086, 11.07], [7.135, 4.186, 5.992], [3.003, 3.736, 13.591], [8.097, 5.47, 6.367], [5.5, 3.407, 15.37], [2.338, 1.19, 5.803], [6.391, 1.271, 9.815], [5.652, 2.505, 7.436], [5.978, 7.75, 9.546], [7.236, 6.758, 9.658], [10.105, 5.499, 12.428], [0.326, 8.301, 8.428], [6.217, 0.252, 12.285], [5.387, 7.601, 8.037], [7.51, 8.94, 6.97], [5.293, 7.973, 13.184], [3.738, 5.966, 12.53], [2.685, 3.723, 7.771], [7.8, 0.941, 7.56], [0.982, 3.309, 10.918], [9.202, 10.196, 5.415], [5.993, 10.463, 10.715], [0.176, 9.542, 5.746], [3.517, 4.402, 12.207], [9.549, 5.746, 5.666], [3.293, 0.795, 10.759], [9.23, 6.64, 11.721], [5.148, 8.707, 5.775], [6.307, 1.23, 8.208], [0.181, 9.492, 7.36], [1.774, 8.893, 10.922], [7.201, 2.886, 12.677], [9.628, 8.334, 9.579], [4.81, 7.304, 10.559], [7.316, 5.247, 9.109], [5.132, 10.328, 6.031], [10.244, 4.99, 15.898], [1.743, 5.409, 5.831], [5.978, 4.854, 8.273], [10.335, 4.419, 11.223], [0.517, 6.892, 7.638], [3.408, 1.838, 9.536], [6.602, 4.204, 11.951], [0.481, 6.482, 6.064], [0.49, 7.967, 5.278], [2.345, 2.781, 5.346], [3.814, 0.568, 5.486], [6.626, 9.168, 9.99], [1.668, 8.332, 9.408], [0.666, 2.14, 11.991], [2.765, 4.144, 6.201], [6.256, 7.944, 6.706], [7.326, 4.349, 10.475], [6.574, 5.489, 12.919], [8.501, 5.274, 7.943], [3.487, 1.478, 12.195], [6.557, 0.323, 5.368], [7.849, 10.387, 6.299], [4.281, 7.423, 12.072], [0.458, 8.514, 11.803], [1.267, 0.123, 5.174], [0.955, 2.698, 9.419], [5.297, 0.058, 7.657], [2.272, 2.344, 8.516], [1.971, 1.234, 7.387], [5.749, 4.013, 6.882], [7.004, 6.656, 6.087], [9.446, 8.167, 11.215], [10.034, 2.209, 23.391], [3.548, 1.983, 17.654], [4.699, 0.904, 19.941], [7.933, 5.919, 19.198], [3.238, 9.151, 18.392], [3.637, 3.957, 23.818], [2.194, 7.456, 22.296], [4.785, 5.706, 23.384], [1.278, 5.699, 19.497], [7.382, 0.41, 20.091], [4.605, 7.487, 20.246], [10.033, 5.708, 23.4], [6.034, 5.707, 21.799], [6.076, 0.456, 23.765], [3.116, 2.138, 19.553], [9.902, 5.519, 18.883], [8.885, 7.459, 23.826], [2.991, 8.84, 15.65], [8.888, 0.465, 23.826], [1.875, 7.41, 20.314], [8.886, 3.956, 23.821], [4.783, 9.203, 23.39], [1.355, 9.138, 19.487], [0.784, 9.201, 21.814], [8.504, 3.002, 15.379], [7.481, 1.392, 16.157], [8.333, 0.094, 17.256], [0.828, 3.959, 23.764], [10.021, 9.288, 18.968], [10.255, 8.224, 14.938], [7.445, 3.945, 20.143], [3.312, 9.205, 22.002], [1.332, 10.171, 13.798], [0.916, 5.965, 13.241], [1.599, 4.581, 14.943], [8.564, 2.209, 22.002], [0.828, 0.458, 23.764], [7.45, 7.458, 22.293], [8.182, 7.435, 17.821], [3.636, 7.456, 23.817], [10.035, 9.207, 23.401], [4.761, 5.604, 19.904], [8.563, 9.21, 22.015], [3.308, 5.706, 22.001], [1.456, 8.209, 14.152], [0.791, 2.207, 21.809], [2.066, 3.908, 20.118], [2.042, 0.461, 20.115], [0.782, 5.711, 21.812], [3.315, 2.205, 22.008], [6.077, 3.963, 23.765], [6.415, 2.208, 19.681], [3.637, 0.454, 23.821], [3.09, 7.267, 16.955], [2.79, 4.176, 16.396], [4.704, 6.238, 16.083], [7.542, 7.553, 20.214], [7.451, 0.459, 22.298], [1.896, 6.584, 15.492], [8.562, 5.709, 22.011], [6.076, 7.453, 23.76], [8.021, 9.309, 18.741], [7.448, 3.959, 22.292], [4.908, 9.36, 19.809], [4.783, 2.206, 23.397], [3.488, 1.265, 14.91], [6.037, 2.213, 21.814], [4.701, 3.491, 19.592], [0.827, 7.458, 23.774], [6.037, 9.202, 21.807], [2.199, 3.956, 22.292], [2.2, 0.455, 22.293], [4.412, 10.172, 10.527], [6.416, 2.29, 17.669], [9.959, 7.082, 16.692], [3.24, 5.758, 18.558], [6.004, 0.417, 15.188], [9.261, 2.277, 13.283], [0.656, 2.774, 14.559], [5.177, 2.013, 13.669], [8.443, 0.574, 14.318], [8.417, 9.075, 12.035], [5.951, 9.396, 18.194], [9.207, 4.625, 13.525], [1.964, 1.47, 13.687], [6.144, 6.502, 14.658], [6.069, 5.483, 18.435], [7.177, 8.133, 14.955], [4.657, 3.923, 17.001], [2.876, 8.304, 11.999], [7.744, 5.589, 15.611], [1.245, 7.348, 17.957], [7.306, 9.579, 13.659], [4.151, 0.049, 16.565]]}, "structure_after_r2SCAN": {"cell_angstrom": [10.5, 10.5, 29.0], "elements": "Si O O O O O O Si O Si O O Si O Si Si O O O O O O O Si O Si Si Si O Si O O Si O Si O O O Si Si O O O O O O Si Si O O O O O O Si Si O O O O O Si Si O O O O Si O Si O Si Hf O O Hf O O Hf Hf Hf O O Hf O O Hf O O O O O O Hf Hf O O Hf O O O O O O O O Hf O O Hf O O Hf Hf O O Hf O O O O O O Hf O Hf O O O Hf O O O Hf Hf Hf Hf O O O O O Hf Hf O O Y O O Y O Y O O O O Zr Zr O O Zr O O O Zr Y", "tags": "1110101010101110100110010101011000111110100101100001110011010011010000012111122211122211212122121112111211122212212212112221211112122121212122221111111111111111111111", "positions_angstrom": [[8.975, 4.55, 15.072], [1.913, 10.486, 10.723], [5.05, 3.764, 11.717], [4.388, 4.452, 6.059], [2.483, 4.113, 10.957], [7.135, 4.186, 5.992], [3.068, 3.704, 13.469], [8.097, 5.47, 6.367], [5.579, 3.449, 15.201], [2.338, 1.19, 5.803], [6.402, 1.262, 9.808], [5.652, 2.505, 7.436], [5.994, 7.735, 9.534], [7.24, 6.734, 9.659], [10.149, 5.516, 12.33], [0.326, 8.301, 8.428], [6.219, 0.226, 12.235], [5.387, 7.601, 8.037], [7.51, 8.94, 6.97], [5.346, 7.968, 13.13], [3.792, 5.952, 12.486], [2.685, 3.723, 7.771], [7.8, 0.941, 7.56], [1.029, 3.363, 10.847], [9.202, 10.196, 5.415], [6.002, 10.435, 10.676], [0.176, 9.542, 5.746], [3.585, 4.397, 12.105], [9.549, 5.746, 5.666], [3.322, 0.77, 10.707], [9.237, 6.666, 11.688], [5.148, 8.707, 5.775], [6.307, 1.23, 8.208], [0.181, 9.492, 7.36], [1.805, 8.89, 10.885], [7.27, 2.856, 12.606], [9.632, 8.344, 9.558], [4.816, 7.29, 10.523], [7.327, 5.232, 9.097], [5.132, 10.328, 6.031], [10.356, 5.014, 15.772], [1.743, 5.409, 5.831], [5.978, 4.854, 8.273], [10.385, 4.479, 11.092], [0.517, 6.892, 7.638], [3.426, 1.828, 9.499], [6.672, 4.173, 11.886], [0.481, 6.482, 6.064], [0.49, 7.967, 5.278], [2.345, 2.781, 5.346], [3.814, 0.568, 5.486], [6.652, 9.152, 9.954], [1.686, 8.336, 9.372], [0.746, 2.205, 11.932], [2.765, 4.144, 6.201], [6.256, 7.944, 6.706], [7.403, 4.298, 10.417], [6.658, 5.479, 12.812], [8.501, 5.274, 7.943], [3.555, 1.47, 12.118], [6.557, 0.323, 5.368], [7.849, 10.387, 6.299], [4.319, 7.414, 12.04], [0.493, 8.507, 11.76], [1.267, 0.123, 5.174], [0.942, 2.698, 9.374], [5.297, 0.058, 7.657], [2.272, 2.344, 8.516], [1.971, 1.234, 7.387], [5.749, 4.013, 6.882], [7.004, 6.656, 6.087], [9.468, 8.188, 11.194], [10.131, 2.175, 23.16], [3.619, 1.968, 17.472], [4.772, 0.862, 19.725], [8.001, 5.896, 18.97], [3.344, 9.113, 18.198], [3.733, 3.924, 23.586], [2.29, 7.423, 22.065], [4.881, 5.672, 23.152], [1.366, 5.674, 19.276], [7.462, 0.372, 19.876], [4.675, 7.463, 20.054], [10.129, 5.674, 23.168], [6.131, 5.673, 21.568], [6.173, 0.422, 23.534], [3.186, 2.111, 19.356], [9.976, 5.543, 18.673], [8.981, 7.426, 23.595], [3.097, 8.843, 15.484], [8.984, 0.431, 23.594], [1.968, 7.377, 20.092], [8.982, 3.923, 23.59], [4.88, 9.17, 23.158], [1.454, 9.098, 19.266], [0.88, 9.168, 21.583], [8.624, 2.997, 15.293], [7.591, 1.381, 16.018], [8.451, 0.115, 17.122], [0.924, 3.926, 23.533], [10.13, 9.195, 18.679], [10.343, 8.221, 14.799], [7.539, 3.898, 19.911], [3.408, 9.171, 21.771], [1.396, 10.188, 13.684], [0.985, 5.963, 13.096], [1.686, 4.584, 14.816], [8.66, 2.176, 21.771], [0.924, 0.424, 23.533], [7.546, 7.425, 22.061], [8.22, 7.424, 17.617], [3.732, 7.422, 23.585], [10.131, 9.174, 23.17], [4.837, 5.581, 19.717], [8.659, 9.177, 21.784], [3.405, 5.673, 21.769], [1.542, 8.218, 14.022], [0.887, 2.174, 21.577], [2.154, 3.885, 19.892], [2.121, 0.425, 19.884], [0.879, 5.677, 21.581], [3.411, 2.172, 21.776], [6.174, 3.929, 23.533], [6.489, 2.175, 19.473], [3.733, 0.421, 23.589], [3.2, 7.261, 16.778], [2.879, 4.17, 16.246], [4.806, 6.222, 15.946], [7.628, 7.529, 19.993], [7.547, 0.426, 22.066], [2.031, 6.58, 15.301], [8.658, 5.676, 21.78], [6.172, 7.419, 23.529], [8.116, 9.281, 18.552], [7.544, 3.926, 22.061], [5.02, 9.329, 19.616], [4.879, 2.173, 23.165], [3.584, 1.249, 14.8], [6.133, 2.179, 21.582], [4.782, 3.46, 19.382], [0.923, 7.425, 23.543], [6.134, 9.169, 21.576], [2.295, 3.922, 22.06], [2.296, 0.422, 22.062], [4.425, 10.137, 10.45], [6.451, 2.271, 17.466], [10.038, 7.111, 16.563], [3.338, 5.732, 18.362], [6.103, 0.39, 15.066], [9.344, 2.251, 13.197], [0.732, 2.767, 14.486], [5.248, 1.997, 13.564], [8.529, 0.564, 14.226], [8.454, 9.131, 11.971], [6.052, 9.367, 17.986], [9.286, 4.608, 13.422], [2.04, 1.479, 13.622], [6.252, 6.469, 14.564], [6.135, 5.449, 18.238], [7.291, 8.1, 14.858], [4.75, 3.907, 16.863], [2.909, 8.295, 11.959], [7.845, 5.561, 15.519], [1.363, 7.314, 17.756], [7.335, 9.584, 13.617], [4.258, 0.025, 16.439]]}, "run_times": ["melt and quench of 2 cells with the learned potential PET-MAD, 64 runs (166 atoms): 2,063 to 6,118 s each on 4 vCPUs (AMD EPYC, Intel Xeon).", "r²SCAN relaxation, 128 runs (166 atoms): 125 to 1,102 s each on 16 vCPUs (AMD EPYC, Intel Xeon).", "HSE06 single point, 4 runs (166 atoms): 423 to 1,475 s each on 16 vCPUs (AMD EPYC, Intel Xeon)."]}